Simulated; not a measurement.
{"formula": "Mo2CrPd8", "space_group": "C2/m", "property": "altermagnetism and spin splitting", "method": {"name": "r²SCAN", "program": "dft", "known_error": "Its classing of a given order agreed with a second analysis for all 137 antiferromagnets in our tests, so it is as sure as the calculated order and structure."}, "notes": ["The remaining notes are on the crystal's structure and ground state.", "r²SCAN puts the magnetic metals Cr, Fe and Co too low in energy beside many of their compounds, so one that has been made can seem unstable, most of all where that element is among its competing phases.", "r²SCAN can give a metal moments that are too large, or that the real one lacks, and can choose the wrong order."], "values": {"is_altermagnet": false, "largest_spin_moment_within_a_sphere_μB": 3.42}, "structure": {"cell": {"a": 14.171, "b": 3.881, "c": 6.162, "beta": 104.74}, "sites": [["Mo", "4i", 0.2715, 0, 0.375], ["Cr", "2a", 0, 0, 0], ["Pd", "4i", 0.0925, 0, 0.4522], ["Pd", "4i", 0.1825, 0, 0.9132], ["Pd", "4i", 0.3619, 0, 0.8151], ["Pd", "4i", 0.4528, 0, 0.2701]], "relaxed_in": "r²SCAN", "starting_structure": "a calculated one from the Alexandria database"}, "ground_state": {"method": "r²SCAN", "program": "dft", "energy_above_hull_meV_per_atom": 26, "magnetic_order": "antiferromagnetic"}, "notes_on_the_results": {"notes": ["In the calculated order, spins are opposed in all of the Cr–Cr pairs at 3.88 Å. The real crystal's pattern can be another.", "It isn't an altermagnet, since a translation takes one spin's atoms to the other's, which makes the two spins' bands the same at every k-point. None of the orders that were searched is one."]}}